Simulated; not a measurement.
{"formula": "PuPt5", "space_group": "F-43m", "property": "relaxed structure and formation energy", "method": {"name": "r²SCAN", "program": "dft", "known_error": "On compounds of Pa to Cm in our tests, with or without rVV10, it missed over 50 measured formation enthalpies by 0.07 to 0.08 eV per atom and 147 volumes by 2.2% on average."}, "notes": ["A learned potential took the relaxation's first steps, and DFT finished it. No distortion of lower symmetry was looked for, except any that an order of spins or orbitals brings, so the crystal may be unstable against one.", "The values with spin–orbit coupling rest on a further run, with no atom moved and the spins started along c. All the others leave it out. With Pa to Cm we haven't tested the coupling's effect on the formation energy against measurement, and it can differ much between functionals and between programs.", "The hull is built from a list of measured and predicted phases of these elements, in the same method. Most of those were relaxed by a learned potential and then loosely by DFT, which in a few left the potential's cell as it was.", "In our tests the cohesive energies of 22 transition metals missed by 0.4 eV per atom on average, and a compound carries its elements' errors in proportion.", "In our tests the cohesive energies of Th to Cm missed by up to 1 eV per atom.", "The density takes Pu's mass number as 244.", "The states at the Fermi level are averaged over about 0.1 eV.", "A label such as Pt1 counts that element's sites, in the structure's order.", "The formation energy is relative to distorted δ-Pu (not its usual form, antiferromagnetic in r²SCAN, unlike the real metal) and fcc Pt.", "A real form can lie above another if it is made at high pressure or temperature. DFT can also misrank two forms, as r²SCAN puts rutile above anatase, and hcp Co above bcc.", "A partly filled 5f shell has several states in r²SCAN, and a calculation can end in one that is up to 0.1 eV per atom above the lowest, with another gap and another ranking of the magnetic orders. In our tests, r²SCAN's volumes for metals with moments on plutonium ran from 6% too small to 10% too large.", "The moments on plutonium are the spins alone, without the orbital moment, which opposes the spin and is usually as large or larger. The real moments on plutonium, and their order, may be quite different, and in many such metals they vanish. With five 5f electrons plutonium's real moment is about 1 μB at most, and with six it is zero, so a larger spin here doesn't mean a larger real moment.", "Plutonium has no stable isotope, so this crystal is radioactive.", "DFT can miss strong correlation in the 5f bands of plutonium, so the real states at the Fermi level may be quite different.", "r²SCAN can give a metal moments that are too large, or that the real one lacks, and can choose the wrong order."], "caution": "Some of these results are doubtful; see the notes after them.", "values": {"formation_energy_eV_per_atom": -0.589, "energy_above_hull_meV_per_atom": 88, "cohesive_energy_eV_per_atom": 5.86, "band_gap_eV": 0.0, "states_at_fermi_level_per_eV_per_atom": 0.85, "unenhanced_sommerfeld_coefficient_mJ_per_K2_per_mol_of_atoms": 2.02, "density_g_per_cm3": 19.28, "volume_Å3_per_atom": 17.51, "magnetic_order": "antiferromagnetic", "kind_of_order_is_decided_in_this_method": true, "net_moment_μB_per_formula_unit": 0.0, "formation_energy_with_spin_orbit_eV_per_atom": -0.583, "band_gap_with_spin_orbit_eV": 0.0, "states_at_fermi_level_with_spin_orbit_per_eV_per_atom": 0.71, "dimensions_of_bonding": 3, "is_polar": false, "nearest_neighbours_Å": {"Pt–Pt": 2.64, "Pu–Pt": 3.11}, "neighbours": {"Pu": "16 Pt (12 at 3.11 and 4 at 3.24 Å)", "Pt1": "12 Pt at 3.10 Å and 4 Pu at 3.24 Å", "Pt2": "9 Pt (3 at 2.64, 3 at 2.66 and 3 at 3.10 Å) and 3 Pu at 3.11 Å [icosahedron]"}, "lowest_mixture_of_other_formulas": [{"formula": "PuPt4", "space_group": "C2/m", "share_of_atoms": 0.833, "formation_energy_eV_per_atom": -0.763, "structure_is_by_analogy": true}, {"formula": "Pt", "share_of_atoms": 0.167}], "energy_above_that_mixture_meV_per_atom": 47}, "measured": ["Measured on Pt5Pu (phase not stated): formation enthalpy -265 kJ/mol (298 K, Knudsen effusion mass spectrometry)."], "structure": {"cell": {"a": 7.49}, "sites": [["Pu", "4a", 0, 0, 0], ["Pt", "4c", 0.25, 0.25, 0.25], ["Pt", "16e", 0.6245, 0.6245, 0.6245]], "relaxed_in": "r²SCAN", "before_relaxation": {"source": "a calculated one from the Materials Project", "space_group": "F-43m", "cell": {"a": 7.492}, "sites": [["Pu", "4a", 0, 0, 0], ["Pt", "4c", 0.25, 0.25, 0.25], ["Pt", "16e", 0.6247, 0.6247, 0.6247]]}}, "notes_on_the_results": {"notes": ["The crystal lies 88 meV per atom above another structure of this formula, in space group P6/mmm. That structure has a formation energy of −0.677 eV per atom and 18.3 Å³ per atom, and is listed with 6 atoms in its primitive cell. On its own mesh of k-points, that structure's gap is zero in r²SCAN. The Materials Project or the COD lists a sample in that space group.", "The relaxed crystal is itself among the listed phases, one from the Materials Project, and the Materials Project or the COD lists a sample in its space group.", "In its magnetic order, a distortion strains the crystal by up to 0.3%, which is averaged out in the structure that is given."]}, "run_times": {"relaxation_and_ground_state": ["r²SCAN single point, 7 runs (spin-polarised): from 16 s (6 atoms, 5×5×5 k-mesh) to 2.9 min (12 atoms, 256 k-points, light settings) on 4 vCPUs (AMD EPYC), summing to 9.3 min.", "r²SCAN single point, 3 runs (spin-polarised): from 47 s (12 atoms, 400 k-points) to 2.2 min (24 atoms, 128 k-points, light settings) on 16 vCPUs (AMD EPYC), summing to 4.0 min.", "r²SCAN relaxation (6 atoms, 7×7×7 k-mesh, spin-polarised, 4 steps): 58 s on 4 vCPUs (AMD EPYC).", "r²SCAN relaxation, 3 runs (12 atoms, spin-polarised): from 62 s (245 k-points, 4 steps) to 1.9 min (400 k-points, 5 steps) on 16 vCPUs (AMD EPYC), summing to 4.7 min.", "r²SCAN single point with band energies (12 atoms, 400 k-points, bands at 123 k-points, spin-polarised): 88 s on 16 vCPUs (AMD EPYC).", "r²SCAN single point with density of states (12 atoms, 108 k-points, 864-point k-mesh for the density of states, spin-polarised): 29 s on 16 vCPUs (AMD EPYC).", "r²SCAN+SOC single point with density of states (12 atoms, 108 k-points, 864-point k-mesh for the density of states): 4.7 min on 16 vCPUs (AMD EPYC).", "Together these used 4.8 vCPU-hours."]}}